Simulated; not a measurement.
{"formula": "Sc2NiRh", "space_group": "P4/mmm", "property": "optical response and colour of a metal", "method": {"name": "r²SCAN", "program": "dft", "known_error": "In our tests on 21 metals, its reflectance near 633 nm missed the measured one by 4 percentage points in the median, but by 19 to 28 in copper, TiN and AuAl₂, and in an earlier test by 38 in VN."}, "notes": ["The spectrum is that of independent particles, without local fields or spin–orbit coupling. The free electrons' damping isn't calculated, but taken as 0.1 eV. The transitions between bands are smeared by 0.1 eV, and their lifetimes, which would smooth peaks and dips, are left out.", "A reflectance is a flat surface's at normal incidence, and the colour is that of its mirror reflection in daylight. They and ε are means over polarisations. The film is free-standing and has that mean ε, and the sunlight is AM1.5G. The sphere is far smaller than the wavelength, and a value for a range is a mean over photon energy. The dip is the lowest clear local minimum from 390 to 750 nm, and its place is only rough.", "The lowest plasmon is taken as the first energy at which ε₁ rises through zero with an ε₂ under 2, or under 5 if that zero is sharp. The strongest peak of energy loss can lie far higher. Over 8 eV ε₁ often grazes zero, so the plasmon can be many eV wide, and another zero could have counted. Its energy hasn't been tested against measurement."], "structure": {"cell": {"a": 3.167, "c": 6.415}, "sites": [["Sc", "2g", 0, 0, 0.2451], ["Ni", "1c", 0.5, 0.5, 0], ["Rh", "1d", 0.5, 0.5, 0.5]], "relaxed_in": "r²SCAN", "starting_structure": "a calculated one from the Alexandria database"}, "values": {"unscreened_plasma_energy_of_free_electrons_eV": 5.25, "least_unscreened_plasma_energy_over_polarisations_eV": 4.65, "polarisation_of_plasmon_and_onset": "along c", "lowest_plasmon_eV": 12.73, "interband_onset_eV": null, "reflectance_percent": {"450 nm": 32, "550 nm": 35, "633 nm": 51, "650 nm": 53}, "permittivity_at_633_nm": {"ε1": -3.7, "ε2": 8.1}, "dip_in_reflectance": {"wavelength_nm": 500, "reflectance_percent": 28}, "interband_ε2": {"0.5 eV": 63, "0.75 eV": 55, "1 eV": 29, "1.25 eV": 16, "1.5 eV": 11, "2 eV": 7.5, "3 eV": 9.0, "5 eV": 12}, "plasmonic_quality_−ε1/ε2_at_633_nm": 0.46, "colour_CIELAB": {"L*": 67, "a*": 13, "b*": 7, "C*": 15}, "sunlight_absorbed_by_an_opaque_piece_percent": 41, "daylight_through_a_10_nm_film_percent": 51, "width_of_hyperbolic_range_eV": 0.0, "absorption_of_a_small_sphere_in_water_um2_per_um3": {"400 to 700 nm": 21, "700 to 1350 nm": 6.6}, "mean_interband_ε2_from_800_to_2500_nm": 33}, "ground_state": {"method": "r²SCAN", "program": "dft", "energy_above_hull_meV_per_atom": 10, "magnetic_order": "none"}, "notes_on_the_results": {"notes": ["The free electrons' plasma energy is 5.25 eV (4.7 across c and 6.3 along c). The plasmon is given for light polarised along c, where the crystal conducts best. That polarisation's ε₁ first rises through zero at 2.23 eV, but with an ε₂ of 6.1 that is too damped to count as a plasmon. The lowest zero that is sharp, or has little loss, is the plasmon at 12.73 eV.", "Up to 8 eV, the mean ε₂ of the transitions between bands has a local peak of 16 at 4.0 eV. For light polarised along c, the ε₂ of the transitions between bands is already over 1 at 0.3 eV, the lowest energy that is looked at, so no onset is given. A clear window, in which it stays under 1 just above the plasmon, is looked for only where the plasmon lies under 5 eV.", "Between 0.5 and 5 eV, a small sphere of it in water absorbs with its most prominent peak at 2.13 eV, where its cross-section for each volume is 30 μm² per μm³ and ε is −1.5 + 6.4i. By 5 eV that cross-section has risen further, to 47. The sphere's plasmon needs ε₁ near −3.5 and a small ε₂.", "From 4.42 eV to 4.58 eV, ε₁ is negative for one polarisation and positive for another. But to count as hyperbolic it has to be larger in size than ε₂ in both, and no such range is 0.05 eV wide. Within that stretch it comes nearest at 4.56 eV, where ε is −1.9 + 15i across c and 0.24 + 15i along c."]}, "run_times": {"this_property": ["r²SCAN single point with independent-particle optics (4 atoms, 968 k-points, 484-point k-mesh for the optics, 71 bands, k·p interpolation between the k-points): 42 s on 4 vCPUs (AMD EPYC)."]}}